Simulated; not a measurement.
{"formula": "Cs2TcClF5", "space_group": "I4mm", "property": "effective masses", "method": {"name": "r²SCAN without spin–orbit coupling or phonons, as the bare bands' conductivity masses, averaged over each edge's carriers at 300 K", "program": "The DFT code and BoltzTraP2 26.3.1"}, "notes": ["A carrier's mass is the harmonic mean over directions.", "The distance to the next band is the least at one k-point, among the states within 0.1 eV of the edge.", "The moments are held in their order, which a real crystal may have lost at 300 K. Another order, even of nearly the same energy, can halve or double a heavy mass.", "Values are capped at 50 mₑ. A heavier mass is only rough, and the interpolation's noise can make it far too light.", "The remaining notes are on the crystal's structure and ground state.", "r²SCAN can choose the wrong magnetic order, or give one to a crystal that really has none."], "caution": "Some of these results are doubtful; see the notes after them.", "values": {"electron_mass_mₑ": "over 50", "electron_masses_by_direction_mₑ": {"in the ab plane": "over 50", "along c": "over 50"}, "electron_density_of_states_mass_mₑ": 39, "effective_density_of_conduction_states_at_300_K_per_cm3": 6.2e+21, "distance_to_the_next_conduction_band_of_its_spin_eV": 0.0, "hole_mass_mₑ": "over 50", "hole_masses_by_direction_mₑ": {"in the ab plane": "over 50", "along c": "over 50"}, "hole_density_of_states_mass_mₑ": 29, "effective_density_of_valence_states_at_300_K_per_cm3": 4e+21, "distance_to_the_next_valence_band_of_its_spin_eV": 0.02}, "structure": {"cell": {"a": 6.862, "c": 8.594}, "sites": [["Cs", "4b", 0, 0.5, 0], ["Tc", "2a", 0, 0, 0.2448], ["Cl", "2a", 0, 0, 0.9697], ["F", "2a", 0, 0, 0.4697], ["F", "8c", 0.2005, 0.2005, 0.2476]], "relaxed_in": "r²SCAN", "starting_structure": "a calculated one from the Alexandria database"}, "ground_state": {"method": "r²SCAN", "program": "dft", "energy_above_hull_meV_per_atom": 27, "magnetic_order": "antiferromagnetic"}, "notes_on_the_results": {"notes": ["Electrons: 260 mₑ in the ab plane and 230 along c, with a harmonic mean of 250. Their density-of-states mass, with all bands and valleys, is 39.4 mₑ. Two bands of one spin meet at the edge, to within 5 meV.", "Holes: 97 mₑ in the ab plane and 2500 along c, with a harmonic mean of 140. Their density-of-states mass, with all bands and valleys, is 29.4 mₑ. At the edge's own wavevector, the next band of its spin lies 0.13 eV lower. Among the states within 0.1 eV of the edge, that vertical distance falls to about 0.02 eV.", "The magnetic cell is twice as large as the crystal's primitive cell. That folds the bands, so the next band can be the same one, brought from another wavevector.", "The remaining notes are on the crystal's structure and ground state.", "Without a U, the gap in r²SCAN of a compound with moments on an open d shell can be several times too narrow."], "on_the_method": {"known_error": "We have no test on magnets or on bands as narrow as its electrons' and holes', whose masses depend strongly on the functional, and whose real carriers often hop as small polarons."}}, "run_times": {"this_property": ["r²SCAN single point with band energies, 5 runs (18 atoms, 96 k-points, spin-polarised): from 10 s (bands at 2 k-points) to 2.0 min (bands at 320 k-points) on 16 vCPUs (Intel Xeon), summing to 4.5 min.", "BoltzTraP2, band interpolation and Boltzmann transport (18 atoms, 12 bands, 55 irreducible k-points): 2 s on 4 vCPUs (AMD EPYC).", "Together these used 72 vCPU-minutes."]}}